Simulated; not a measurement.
{"formula": "ScZrCo10", "space_group": "Pmmm", "property": "magnetic ground state among collinear orders", "method": {"name": "r²SCAN", "program": "dft", "known_error": "On metals of V to Ni other than oxides and halides in our tests, it told rightly whether a magnet has a net moment or is an antiferromagnet in 82 of 96, made strong magnets' net moments 14% too large on average, and gave moments to 13 of 22 that have no magnetic order. Its competing phases and elements may have used any of our builds. Put on one zero, their energies agreed within 0.13 meV per atom in nine of ten, but about one magnetic run in fifty ended in another state."}, "notes": ["The moments are spins alone, and a site's is that within a sphere whose radius is about 0.4 of its atom's shortest bond.", "A label such as Co1 counts that element's sites, in the structure's order.", "Moments that are too large can reverse the polarisation's sign, as they do in iron.", "r²SCAN puts the magnetic metals Cr, Fe and Co too low in energy beside many of their compounds, so one that has been made can seem unstable, most of all where that element is among its competing phases.", "In our tests r²SCAN made most magnetic metals' net moments too large, a few by over half. A weak moment can be several times too large, and even a large one may not be real."], "caution": "Some of these results are doubtful; see the notes after them.", "structure": {"cell": {"a": 3.947, "b": 4.778, "c": 8.233}, "sites": [["Sc", "1a", 0, 0, 0], ["Zr", "1g", 0, 0.5, 0.5], ["Co", "1d", 0.5, 0, 0.5], ["Co", "1f", 0.5, 0.5, 0], ["Co", "2q", 0, 0, 0.3328], ["Co", "2r", 0, 0.5, 0.162], ["Co", "4v", 0.5, 0.2495, 0.2501]], "relaxed_in": "r²SCAN", "starting_structure": "a calculated one from the Alexandria database"}, "values": {"magnetic_order": "ferromagnetic", "kind_of_order_is_decided_in_this_method": true, "net_moment_μB_per_formula_unit": 15.36, "magnetisation_T": 1.15, "site_moments_μB": {"Sc": -0.38, "Zr": -0.42, "Co1": 1.84, "Co2": 1.87, "Co3": 1.7, "Co4": 1.78, "Co5": 1.85}, "spin_polarisation_at_fermi_level_percent": -51, "list_of_orders": [{"order": "parallel spins", "energy_meV_per_magnetic_atom": 0}, {"order": "spins opposed in half of the Co1–Co5 pairs at 2.38 Å, half of the Co2–Co5 pairs at 2.38 Å, half of the Co2–Co4 pairs at 2.38 Å and all of the Co4–Co4 pairs at 2.67 Å", "energy_meV_per_magnetic_atom": 138}, {"order": "spins opposed in none of the Co1–Co5 pairs at 2.38 Å, none of the Co2–Co5 pairs at 2.38 Å, half of the Co2–Co4 pairs at 2.38 Å and none of the Co4–Co4 pairs at 2.67 Å", "energy_meV_per_magnetic_atom": 154}, {"order": "spins opposed in all of the Co1–Co5 pairs at 2.38 Å, none of the Co2–Co5 pairs at 2.38 Å, half of the Co2–Co4 pairs at 2.38 Å and none of the Co4–Co4 pairs at 2.67 Å", "energy_meV_per_magnetic_atom": 195}]}, "ground_state": {"method": "r²SCAN", "program": "dft", "energy_above_hull_meV_per_atom": 59}, "notes_on_the_results": {"notes": ["By their coarse meshes of k-points, the list's energies can be several meV off.", "The polarisation is averaged over about 0.1 eV, and is negative since it favours the minority spin.", "The opposed moments on Sc and Zr are too small to count in the order's name, and over 0.5 μB they would make it ferrimagnetic.", "This is the lowest state found from 35 collinear starts. The list's distances and energies, per Co, are from rougher runs with fewer k-points, on the structure relaxed from parallel spins. With the two compared states relaxed and with the full k-points, the best other state of short period (spins opposed in none of the Co1–Co5 pairs at 2.38 Å, none of Co2–Co5 at 2.38 Å, half of Co2–Co4 at 2.38 Å and none of Co4–Co4 at 2.67 Å) lies 138 meV per Co higher. An order that turns over less often, as with two layers up and two down, or unevenly, as with one spin in four, lies closer to parallel spins, at +111 meV per Co with the full k-points, but isn't counted as the best other state. The list leaves out further states, from +160 up."]}}